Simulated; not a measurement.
{"formula": "K3AgCr2O8", "space_group": "P-3m1", "property": "spin–orbit splittings at the band edges", "method": {"name": "r²SCAN with spin–orbit coupling", "program": "dft", "known_error": "In our tests on 11 semiconductors with no atom heavier than tellurium, r²SCAN's split-off energies were typically 5% under the measured ones (in Carrier and Wei, arXiv:cond-mat/0403409), while its gaps are usually too narrow, and its spin splittings have had only one test against measurement (Sakano et al., arXiv:1205.3005)."}, "notes": ["The bands, and so the gap, were made self-consistent with spin–orbit coupling, with no atom moved.", "The crystal has an inversion, which with time reversal keeps every level twofold, so no band's spins are split.", "The remaining notes are on the crystal's structure and ground state.", "The gap in r²SCAN is typically 20 to 30% too narrow, by our tests."], "values": {"r²SCAN_gap_without_the_coupling_eV": 2.47, "r²SCAN_gap_with_the_coupling_eV": 2.4, "valence_top_at": "Γ", "conduction_bottom_at": "L", "valence_spin_splitting_meV": 0, "valence_spin_splitting_coefficient_α_eV_Å": 0, "conduction_spin_splitting_meV": 0, "conduction_spin_splitting_coefficient_α_eV_Å": 0}, "structure": {"cell": {"a": 5.814, "c": 7.528}, "sites": [["K", "1a", 0, 0, 0], ["K", "2d", "1/3", "2/3", 0.341], ["Ag", "1b", 0, 0, 0.5], ["Cr", "2d", "1/3", "2/3", 0.7815], ["O", "2d", "1/3", "2/3", 0.9966], ["O", "6i", 0.1797, 0.8203, 0.7038]], "relaxed_in": "r²SCAN", "starting_structure": "a calculated one, made by putting other elements into a structure from the Materials Project or the Crystallography Open Database and relaxing it with the learned potential PET-OMat"}, "ground_state": {"method": "r²SCAN", "program": "dft", "energy_above_hull_meV_per_atom": 0, "magnetic_order": "none"}, "notes_on_the_results": {"notes": ["Without the coupling, neither edge is a threefold level that lies clear of the other bands, so no split-off energy is given."]}, "run_times": {"this_property": ["r²SCAN+SOC single point with band energies (14 atoms, 48 k-points, with a search for the band edges over many further k-points): 6 s on 16 vCPUs (AMD EPYC)."]}}